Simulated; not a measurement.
{"formula": "Ge", "space_group": "Fd-3m", "property": "relaxed structure and ground state", "method": {"name": "PBE", "program": "VASP 6.6.1", "in_general": "The crystal is relaxed with density functional theory in VASP, a plane-wave PAW code, using PBE, a GGA functional, with spin. DFT starts from a learned potential's guess (PET-MAD or PET-OMat) where that lies near the starting structure, and from the starting structure too where the guess goes far. A few collinear magnetic orders are tried wherever a moment survives, and the relaxation keeps the starting symmetry unless such an order lowers it. All this is at 0 K, for perfectly ordered crystals, without zero-point energy, spin–orbit coupling, a Hubbard U or long-range dispersion forces. VASP gives the energies, forces and stresses, and our own optimiser moves the atoms and the cell, with the stress corrected for the finite cutoff."}, "structure": {"origin_choice": 2, "cell": {"a": 5.764}, "sites": [["Ge", "8a", 0.125, 0.125, 0.125]], "relaxed_in": "PBE", "starting_structure": "a measured one from the Crystallography Open Database", "before_relaxation": {"space_group": "Fd-3m", "origin_choice": 2, "cell": {"a": 5.658}, "sites": [["Ge", "8a", 0.125, 0.125, 0.125]]}}, "values": {"volume_Å3_per_atom": 23.93, "density_g_per_cm3": 5.04, "formation_energy_eV_per_atom": 0.0, "band_gap_eV": 0.0, "magnetic_order": "none"}, "measured": ["Measured at 298 K: a = 5.658 Å (Hom et al., Journal of Applied Crystallography, 1975; COD 9011999). The relaxed volume is 5.7% larger."], "notes_on_the_results": {"notes": ["Relaxed Ge: space group Fd-3m, 2 atoms in the primitive cell, 23.93 Å³ per atom, 5.04 g/cm³", "Neighbours: Ge has 4 Ge at 2.50 Å [tetrahedron].", "Formation energy: 0.000 eV per atom, from Ge (space group Fd-3m).", "Magnetism: no moments survive from a start with parallel spins.", "Band gap (PBE): none, or under 0.05 eV, as the valence and conduction bands touch or nearly do. The density of states at the Fermi level, averaged over about 0.1 eV, is under 0.02 per eV per atom."]}, "run_times": {"this_calculation": ["VASP, PBE single point (2 atoms, 5×5×5 k-mesh, spin-polarised, light settings): 8 s on 16 vCPUs (AMD EPYC).", "The learned potential PET-OMat, finite-difference Hessian to precondition DFT's relaxation, 2 runs (2 atoms): 6 to 9 s each on 4 vCPUs.", "VASP, PBE relaxation, 2 runs (2 atoms): 7 s (13×13×13 k-mesh, 1 step) and 17 s (1,024 k-points, 2 steps) on 16 vCPUs (AMD EPYC).", "VASP, PBE single point with band energies (2 atoms, 1,024 k-points, bands at 368 k-points): 18 s on 16 vCPUs (AMD EPYC).", "Together these used 14 vCPU-minutes."]}}